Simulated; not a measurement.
{"formula": "Ba3Zr2S7", "space_group": "P4_2/mnm", "property": "relaxed structure and ground state", "method": {"name": "optB86b-vdW", "program": "VASP 6.6.1", "in_general": "The crystal is relaxed with density functional theory in VASP, a plane-wave PAW code, using optB86b-vdW, a nonlocal van der Waals functional, with spin. DFT starts from a learned potential's guess (PET-MAD or PET-OMat) where that lies near the starting structure, and from the starting structure too where the guess goes far. A few collinear magnetic orders are tried wherever a moment survives, and the relaxation keeps the starting symmetry unless such an order lowers it. All this is at 0 K, for perfectly ordered crystals, without zero-point energy, spin–orbit coupling or a Hubbard U. VASP gives the energies, forces and stresses, and our own optimiser moves the atoms and the cell, with the stress corrected for the finite cutoff."}, "structure": {"cell": {"a": 7.088, "c": 25.247}, "sites": [["Ba", "4f", 0.2453, 0.2453, 0], ["Ba", "8j", 0.2638, 0.2638, 0.1809], ["Zr", "8j", 0.2507, 0.2507, 0.4], ["S", "4e", 0, 0, 0.112], ["S", "4e", 0, 0, 0.4184], ["S", "4g", 0.2059, 0.7941, 0], ["S", "8h", 0, 0.5, 0.0953], ["S", "8j", 0.2151, 0.2151, 0.3013]], "relaxed_in": "optB86b-vdW", "starting_structure": "a measured one from the Crystallography Open Database", "before_relaxation": {"space_group": "P4_2/mnm", "cell": {"a": 7.057, "c": 25.371}, "sites": [["Ba", "4f", 0.2462, 0.2462, 0], ["Ba", "8j", 0.2605, 0.2605, 0.1815], ["Zr", "8j", 0.2503, 0.2503, 0.4002], ["S", "4e", 0, 0, 0.1089], ["S", "4e", 0, 0, 0.4159], ["S", "4g", 0.2141, 0.7859, 0], ["S", "8h", 0, 0.5, 0.0955], ["S", "8j", 0.2218, 0.2218, 0.302]]}}, "values": {"volume_Å3_per_atom": 26.42, "density_g_per_cm3": 4.29, "formation_energy_eV_per_atom": -2.026, "band_gap_eV": 0.8, "least_direct_gap_eV": 0.93, "magnetic_order": "none"}, "measured": ["Measured at 153 K: a = 7.057 Å and c = 25.371 Å (Hung et al., Acta Crystallographica C, 1997; COD 2006288). The relaxed volume is 0.4% larger. In the measured cell, the relaxed fractional coordinates put every atom within 0.09 Å of its measured place."], "notes_on_the_results": {"notes": ["Relaxed Ba₃Zr₂S₇: space group P4_2/mnm, 48 atoms in the primitive cell, 26.42 Å³ per atom, 4.29 g/cm³", "Neighbours: Ba1 has 12 S at 3.21 to 3.90 Å [BaS₁₂ cuboctahedron]. Ba2 has 9 S (7 at 3.08 to 3.45 and 2 at 3.92 Å). Zr has 6 S at 2.51 to 2.56 Å [ZrS₆ octahedron]. S1 and S3 have 2 Zr at 2.52 to 2.56 Å (160 to 166° apart) and 4 Ba (2 at 3.16 to 3.21 and 2 at 3.75 to 3.90 Å). S2 and S4 have 2 Zr at 2.51 to 2.55 Å (159 to 175° apart) and 4 Ba at 3.28 to 3.47 Å. S5 has 1 Zr at 2.52 Å and 5 Ba (1 at 3.08, 2 at 3.23 and 2 at 3.92 Å).", "Formation energy: −2.026 eV per atom, from bcc Ba (space group Im-3m), hcp Zr (space group P6_3/mmc) and orthorhombic S₈ (space group Fddd).", "Magnetism: no moments survive from a start with parallel spins.", "Band gap (optB86b-vdW): 0.80 eV, indirect, from M to Γ. The least direct gap is 0.93 eV, at Γ."]}, "run_times": {"this_calculation": ["The learned potential PET-MAD, first guess at the structure, which DFT may not use (48 atoms): 22 s on 4 vCPUs (AMD EPYC).", "VASP, optB86b-vdW single point, 3 runs (48 atoms): from 8.2 min (9 k-points, spin-polarised, light settings) to 24 min (64 k-points) on 32 vCPUs, summing to 40 min.", "The learned potential PET-OMat, finite-difference Hessian to precondition DFT's relaxation (48 atoms): 10 s on 4 vCPUs (AMD EPYC).", "VASP, optB86b-vdW relaxation (48 atoms, 16 k-points, 5 steps): 34 min on 32 vCPUs (AMD EPYC).", "VASP, optB86b-vdW single point with band energies (48 atoms, 18 k-points, bands at 30 k-points): 18 min on 32 vCPUs (AMD EPYC).", "Together these used 50 vCPU-hours."]}}